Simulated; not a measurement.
{"title": "CF₃I breaking its C–I bond, on bare monoclinic HfO₂(001)", "sort": "an etchant's dissociation", "process": "chemical etching, by neutral molecules or atoms in a vacuum, with no ions, light or solvent", "equation": "the surface + CF₃I(g) → CF₃ (on 1 Hf and 1 O) + I (on 2 Hf), with the surface's Hf87–O92 formed, and Hf85–O92 parted", "notation": "A star marks an atom that is bound to the rest of the solid, a dot a dangling bond, and (g) one molecule or atom in the gas.", "surface": "bare monoclinic HfO₂(001).", "molecules": ["CF₃I, trifluoroiodomethane"], "series": [{"series": "A molecule breaks one of its bonds on a bare surface (the surface: bare monoclinic HfO₂(001))", "what_changes": "the etchant", "here": "CF₃I"}, {"series": "A molecule breaks one of its bonds on a bare surface (the etchant: CF₃I)", "what_changes": "the surface and its site", "here": "bare monoclinic HfO₂(001)"}], "method": {"slab": "The slab was cut from the bulk crystal, with 4 trilayers, of which the lowest is held. Its back is bare and relaxed. For this record DFT relaxed all but the 24 held atoms of the slab's 96 (Hf₃₂O₆₄), in a periodic cell of 10.18 by 10.37 Å at 90° (1.06 nm²) that is 27.5 Å high.", "dft": "Plane-wave PAW DFT in our DFT code, with a cutoff of 570 eV (around which the plane waves fade out), the Γ point alone, Gaussian smearing of 0.01 eV and a dipole correction. Each gas is one molecule in a box, at the same cutoff. Structures were converged on r²SCAN+rVV10's own forces, to 0.03 eV/Å unless a doubt says otherwise, by our optimiser, in which a learned potential only chooses the next point. Each energy is then a single point with a search for lower electronic states, magnetic ones included. The values in HSE06-D3(BJ), rev-vdW-DF2, RPBE and ωB97M-V are such single points on r²SCAN+rVV10's structures, and not those methods' own minima or saddles. RPBE has no dispersion term, so can put a state that dispersion binds, as it does a large adsorbed molecule, far too high. VASP 6.6.1 repeated r²SCAN+rVV10's single points, with its own PAW datasets and a cutoff of 600 eV.", "search": "Paths were searched with the potential PET-MAD (PET-MAD-S 1.6, learned from r²SCAN without spin), with D3(BJ) added. From 9 choices of reacting atoms it relaxed 96 poses with the bonds half made, tried to climb from 3 of them to saddles, and drove the bonds from 10 other starts, and found 11 paths, repeats included. 7 of the lowest paths were then tried in DFT. Each saddle has a negative curvature in DFT, and was followed down on both sides. A lower path, or another reaction altogether, may exist. Any barrier between the gas and the path's start wasn't searched for in DFT. Beside those counts, a second search from 20 new starts, with another learned potential, offered DFT two further paths. The lowest product was sought from poses of the whole gas, and then by 655 relaxations in another learned potential, with the fragments set down at random sites or as in like cases' products. DFT relaxed 4 of the forms that those searches gave. The times that are listed leave out those searches' runs on the potentials. ", "zero_point_terms": "They are harmonic, from the vibrations of 13 atoms at and around the reacting bonds, with all the others held.", "warnings": "The optimiser's points go through the program's interface for dynamics, which can warn of a trajectory's energy whenever the search jumps to an unrelated structure. A real change of electronic state at a given structure shows against its single point, and is then listed as a doubt."}, "known_errors": ["This sort of step hasn't been checked against measurements. Where 17 saddles from the same search were set against experiments, mostly for small molecules on silicon and metals, r²SCAN+rVV10's energy from the gas was off by 0.38 eV on average (70% of their mean size), and too low in 16.", "In a random 44 steps with a whole barrier, a harder search from another seed moved that by a mean 0.04 eV (3%), and lowered no highest saddle by over 0.05 eV, but in two it found only a barrier 0.3 or 0.5 eV (5 or 48%) higher. Of eight with a partial or stray path, it lowered one by 1.05 eV (75% of those barriers' mean). Of 11 with no barrier, it gave a saddle in one. ", "Energies are electronic ones, extrapolated to no smearing, with no zero-point, thermal or entropy terms and no spin–orbit coupling. They hold for this slab and coverage, and the slab's size wasn't varied for this case.", "The usual search tries only some starts, at nearby pairs of sites, so for a dissociation it can miss a much easier route, such as an attack from another side or by a farther atom."], "reacting_bonds": {"mechanism_searched": "One C–I bond parts. The halves were drawn towards open atoms of the surface, but are free to end anywhere, or to part further.", "site_and_mechanism": "with I drawn to Hf and C to O", "bonds_to_break": ["I101–C97"], "pairs_that_the_search_drew_together": ["Hf85–I101", "O92–C97"]}, "outcome": "One saddle was found on the path. The lowest product found with no other bond of the gas parted and the slab much as it was is another form of CF₃ (on 1 Hf and 1 O) + I (on 2 Hf). DFT also met a lower product, in which the slab has rebuilt, with its atoms moving by up to 2.4 Å, for a reaction energy of -3.72 eV in r²SCAN+rVV10. By intermediate 1, before the gas splits, the slab's own bonds have changed (Hf87–O92 formed, and Hf85–O92 parted). That is one of the two moves that lead to a lower form of the slab, though in r²SCAN+rVV10 it costs 0.1 to 0.2 eV by itself. At the saddle O92–C97 is 2.03 Å and the angle O92–C97–I101 is 163°, so O92 attacks from behind the bond. ", "values": [{"quantity": "barrier", "definition": "The energy of the saddle less that of the adsorbed complex. The path itself starts 0.29 eV above the latter, and no barrier between those two was calculated.", "eV": {"r²SCAN+rVV10": 1.4, "HSE06-D3(BJ)": 1.62, "rev-vdW-DF2": 1.6, "RPBE": 2.12, "ωB97M-V": 1.68, "r²SCAN+rVV10 in VASP": 1.38}, "agreement": "The slab's 4 methods with dispersion span 0.28 eV, or 20% of r²SCAN+rVV10's value.", "zero_point_term_to_add_eV": {"r²SCAN+rVV10": 0.0}}, {"quantity": "saddle's energy from the gas", "definition": "The energy of the saddle less that of the reactants apart. It's negative where the saddle lies below the gas's level.", "eV": {"r²SCAN+rVV10": 0.61, "HSE06-D3(BJ)": 0.82, "rev-vdW-DF2": 1.02, "RPBE": 2.3, "ωB97M-V": 0.93, "r²SCAN+rVV10 in VASP": 0.59}, "agreement": "The slab's 4 methods with dispersion agree on the sign, and span 0.41 eV, or 67% of r²SCAN+rVV10's value. RPBE, without dispersion, has the same sign as r²SCAN+rVV10.", "zero_point_term_to_add_eV": {"r²SCAN+rVV10": 0.02}}, {"quantity": "reverse barrier", "definition": "The energy of the saddle less that of the path's end.", "eV": {"r²SCAN+rVV10": 3.55, "HSE06-D3(BJ)": 3.89, "rev-vdW-DF2": 3.31, "RPBE": 3.38, "ωB97M-V": 3.93, "r²SCAN+rVV10 in VASP": 3.54}, "agreement": "The slab's 4 methods with dispersion span 0.62 eV, or 17% of r²SCAN+rVV10's value.", "zero_point_term_to_add_eV": {"r²SCAN+rVV10": -0.05}}, {"quantity": "largest rise", "definition": "Each method's own largest rise from one state to a later one, between the reactants and the products, among the states that it calculated. In r²SCAN+rVV10 it's from the adsorbed complex to the saddle.", "eV": {"r²SCAN+rVV10": 1.4, "HSE06-D3(BJ)": 1.62, "rev-vdW-DF2": 1.6, "RPBE": 2.3, "ωB97M-V": 1.68, "r²SCAN+rVV10 in VASP": 1.38}, "agreement": "The slab's 4 methods with dispersion span 0.28 eV, or 20% of r²SCAN+rVV10's value.", "zero_point_term_to_add_eV": {"r²SCAN+rVV10": 0.0}}, {"quantity": "adsorption energy", "definition": "The energy of the adsorbed complex less that of the reactants apart. It's negative where the gas binds, before it reacts. Only places near the reacting sites were searched.", "eV": {"r²SCAN+rVV10": -0.79, "HSE06-D3(BJ)": -0.8, "rev-vdW-DF2": -0.58, "RPBE": 0.18, "ωB97M-V": -0.75, "r²SCAN+rVV10 in VASP": -0.79}, "agreement": "The slab's 4 methods with dispersion agree on the sign, and span 0.22 eV, or 28% of r²SCAN+rVV10's value. RPBE, without dispersion, has the opposite sign to r²SCAN+rVV10.", "zero_point_term_to_add_eV": {"r²SCAN+rVV10": 0.02}}, {"quantity": "reaction energy", "definition": "The energy of the path's end less that of the reactants apart. It's negative where the step releases energy. The product is the minimum in which this path ends, and may not be the lowest.", "eV": {"r²SCAN+rVV10": -2.94, "HSE06-D3(BJ)": -3.07, "rev-vdW-DF2": -2.29, "RPBE": -1.09, "ωB97M-V": -3.0, "r²SCAN+rVV10 in VASP": -2.96}, "agreement": "The slab's 4 methods with dispersion agree on the sign, and span 0.78 eV, or 27% of r²SCAN+rVV10's value. RPBE, without dispersion, has the same sign as r²SCAN+rVV10.", "zero_point_term_to_add_eV": {"r²SCAN+rVV10": 0.07}}, {"quantity": "reaction energy to the lowest product found", "definition": "The energy of the same bond's splitting, to the lowest product of a separate search over sites and conformers, which a learned potential proposed and DFT relaxed. No path to that product is given. This case's series take this value. In it C97 is bonded to O93, F98, F99 and F100; I101 is bonded to Hf85 and Hf82. The lowest product also has O68–Hf85 and Hf87–O92 formed, and O69–Hf85 and Hf85–O93 parted, which its energy includes.", "eV": {"r²SCAN+rVV10": -3.47, "HSE06-D3(BJ)": -3.55, "rev-vdW-DF2": -2.85, "RPBE": -1.62, "ωB97M-V": -3.6, "r²SCAN+rVV10 in VASP": -3.52}, "agreement": "The slab's 4 methods with dispersion agree on the sign, and span 0.75 eV, or 22% of r²SCAN+rVV10's value. RPBE, without dispersion, has the same sign as r²SCAN+rVV10."}], "rate_constants": {"about": "log₁₀ of rates in s⁻¹ over one saddle at one site, by harmonic transition-state theory. Each takes its method's energies, and r²SCAN+rVV10's quantum vibrations of the atoms that the zero-point terms cover, with those under 50 cm⁻¹ raised to that. The spread is that of the methods with dispersion. It isn't the whole error, since tunnelling, other paths, anharmonic motion and the other atoms' entropy are left out. None is given where a barrier is too low for the theory, or from a molecule that the method binds by under 3kT. They haven't been checked against measurements, and aren't rates of growth or etching.", "tables": [{"of": "From the gas over the saddle. It's for a free site and an ideal gas at 1 Torr, and holds while adsorbed molecules mostly desorb again. None is given where they would mostly fill the site.", "rates": [{"celsius": 25, "log10_per_second": {"r²SCAN+rVV10": null, "HSE06-D3(BJ)": null, "rev-vdW-DF2": -17.7, "RPBE": -39.3, "ωB97M-V": -16.2}}, {"celsius": 250, "log10_per_second": {"r²SCAN+rVV10": -5.9, "HSE06-D3(BJ)": -7.9, "rev-vdW-DF2": -9.8, "RPBE": -22.1, "ωB97M-V": -8.9}, "spread_in_decades": 3.9}, {"celsius": 600, "log10_per_second": {"r²SCAN+rVV10": -3.0, "HSE06-D3(BJ)": -4.3, "rev-vdW-DF2": -5.4, "RPBE": -12.8, "ωB97M-V": -4.9}, "spread_in_decades": 2.4}]}, {"of": "From the adsorbed complex over the saddle. The molecule can desorb instead, so this doesn't rank gases by how readily they react.", "rates": [{"celsius": 25, "log10_per_second": {"r²SCAN+rVV10": -11.5, "HSE06-D3(BJ)": -15.3, "rev-vdW-DF2": -15.0, "RPBE": null, "ωB97M-V": -16.2}, "spread_in_decades": 4.7}, {"celsius": 250, "log10_per_second": {"r²SCAN+rVV10": -1.3, "HSE06-D3(BJ)": -3.4, "rev-vdW-DF2": -3.3, "RPBE": null, "ωB97M-V": -4.0}, "spread_in_decades": 2.7}, {"celsius": 600, "log10_per_second": {"r²SCAN+rVV10": 4.1, "HSE06-D3(BJ)": 2.8, "rev-vdW-DF2": 2.9, "RPBE": null, "ωB97M-V": 2.5}, "spread_in_decades": 1.6}]}, {"of": "Backwards from the path's end over the saddle.", "rates": [{"celsius": 25, "log10_per_second": {"r²SCAN+rVV10": -46.5, "HSE06-D3(BJ)": -52.2, "rev-vdW-DF2": -42.4, "RPBE": -43.6, "ωB97M-V": -52.8}, "spread_in_decades": 10.4}, {"celsius": 250, "log10_per_second": {"r²SCAN+rVV10": -20.9, "HSE06-D3(BJ)": -24.1, "rev-vdW-DF2": -18.5, "RPBE": -19.2, "ωB97M-V": -24.5}, "spread_in_decades": 6.0}, {"celsius": 600, "log10_per_second": {"r²SCAN+rVV10": -7.2, "HSE06-D3(BJ)": -9.2, "rev-vdW-DF2": -5.8, "RPBE": -6.2, "ωB97M-V": -9.4}, "spread_in_decades": 3.6}]}]}, "notes": ["Where two minima follow each other on the path, the saddle between them wasn't located. They can differ in conformation or in bonding.", "No saddle was located between the path's start and intermediate 1. But a chain of 26 DFT points joins them, in steps of at most 0.45 Å for an atom and 0.15 Å for a bond, and in r²SCAN+rVV10 its top lies at +0.07 eV, against +0.61 eV for the saddle."], "states": {"about": "All of these are r²SCAN+rVV10's, unless a key names another method. An atom's number is its place in the cell, and a bonded neighbour is any atom within about 1.3 times the sum of the covalent radii, which at a saddle can be a mere contact. Energies count from the surface before the step, with any arriving gas far away. An imaginary wavenumber is from DFT's curvature along a direction that the optimiser's model gave, so its size is a lower limit. Stiff vibrations are the harmonic ones above 1300 cm⁻¹, of the atoms around the reacting bonds alone. A slab's gap and edges are those of the whole thin slab at its k-points, surface states and underside included, so they aren't the material's own. Where a molecule has no bound empty level, its LUMO is a state of its box. The dipole is the whole cell's, and is positive where its positive end is on top.", "in_order": [{"state": "the surface before the step", "is": "a minimum", "bonded_neighbours_Å": {"Hf85": "O77 1.95, O93 1.98, O74 2.06, O92 2.08, O69 2.26", "O92": "Hf84 1.99, Hf85 2.08"}, "bader_charges_e": {"Hf85": 2.65, "O92": -1.32}, "gap_eV": {"r²SCAN+rVV10": 4.24, "HSE06-D3(BJ)": 5.33}, "band_edges_from_the_vacuum_eV": {"r²SCAN+rVV10": {"highest_filled": -7.39, "lowest_empty": -3.15}, "HSE06-D3(BJ)": {"highest_filled": -8.09, "lowest_empty": -2.75}}, "dipole_e_Å": 0.0}, {"state": "the arriving gas", "is": "a molecule of CIF₃", "lengths_Å": {"I101–C97": 2.16}, "bonded_neighbours_Å": {"C97": "F100 1.33, F99 1.33, F98 1.33, I101 2.16", "I101": "C97 2.16"}, "bader_charges_e": {"C97": 1.86, "I101": 0.13}, "homo_lumo_gap_eV": {"r²SCAN+rVV10": 4.68, "HSE06-D3(BJ)": 5.56}}, {"state": "the adsorbed complex", "is": "a minimum off the path, the lowest that was found with the gas whole and the slab unchanged, which may lie at another site", "energy_eV": -0.79, "lengths_Å": {"I101–C97": 2.2, "I101–Hf86": 3.1, "I101–Hf81": 3.61}, "bonded_neighbours_Å": {"Hf81": "O89 2.00, O79 2.01, O93 2.06, O73 2.12, O65 2.18, O69 2.56", "Hf86": "O78 1.96, O94 2.02, O73 2.05, O91 2.09, O70 2.30, I101 3.10", "C97": "F100 1.32, F98 1.33, F99 1.33, I101 2.20", "I101": "C97 2.20, Hf86 3.10"}, "bader_charges_e": {"Hf81": 2.67, "Hf86": 2.64, "C97": 1.89, "I101": 0.15, "sum over the atoms from the gas": 0.04}, "gap_eV": {"r²SCAN+rVV10": 3.83, "HSE06-D3(BJ)": 4.94}, "dipole_e_Å": 0.29, "other_bonds_since_the_reactants": "Hf86–I101 formed"}, {"state": "the path's start", "is": "a minimum", "energy_eV": -0.5, "lengths_Å": {"I101–C97": 2.14, "Hf85–I101": 5.35, "O92–C97": 3.35}, "other_bonds_since_the_reactants": "Hf85–F98 formed"}, {"state": "intermediate 1", "is": "a minimum", "energy_eV": -0.77, "lengths_Å": {"I101–C97": 2.18, "Hf85–I101": 3.24, "O92–C97": 3.61}, "other_bonds_since_the_reactants": "Hf82–I101, Hf85–F98 and Hf87–O92 formed, and Hf85–O92 parted"}, {"state": "the saddle", "is": "a saddle", "energy_eV": 0.61, "lengths_Å": {"I101–C97": 2.62, "Hf85–I101": 3.06, "O92–C97": 2.03}, "imaginary_wavenumber_per_cm": 668, "stiff_vibrations_per_cm": [1425], "bonded_neighbours_Å": {"Hf85": "O93 1.90, O77 1.96, O74 2.06, O69 2.09, F98 2.36, I101 3.06", "O92": "Hf84 2.01, Hf87 2.08", "C97": "F99 1.27, F100 1.31, F98 1.34, I101 2.62", "I101": "C97 2.62, Hf85 3.06"}, "bader_charges_e": {"Hf85": 2.58, "O92": -1.22, "C97": 2.26, "I101": -0.32, "sum over the atoms from the gas": -0.07}, "gap_eV": {"r²SCAN+rVV10": 2.86, "HSE06-D3(BJ)": 3.73}, "dipole_e_Å": 0.1, "other_bonds_since_the_reactants": "Hf84–F100, Hf85–F98 and Hf87–O92 formed, and Hf85–O92 parted"}, {"state": "the path's end", "is": "a minimum", "energy_eV": -2.94, "lengths_Å": {"I101–C97": 3.84, "Hf85–I101": 2.92, "O92–C97": 1.31}, "stiff_vibrations_per_cm": [1338], "bonded_neighbours_Å": {"Hf85": "O93 1.91, O77 1.99, O74 2.10, O69 2.16, F98 2.44, I101 2.92", "O92": "C97 1.31, Hf84 2.16, Hf87 2.30", "C97": "O92 1.31, F99 1.31, F100 1.33, F98 1.44", "I101": "Hf85 2.92, Hf82 3.02"}, "bader_charges_e": {"Hf85": 2.59, "O92": -1.34, "C97": 2.54, "I101": -0.56, "sum over the atoms from the gas": -0.04}, "gap_eV": {"r²SCAN+rVV10": 3.11, "HSE06-D3(BJ)": 3.94}, "dipole_e_Å": -0.22, "other_bonds_since_the_reactants": "Hf82–I101, Hf85–F98 and Hf87–O92 formed, and Hf85–O92 parted"}]}, "structures": {"about": "Positions in Å of the reacting groups and the atoms that hold them, with the vacuum along +z. The minima and saddles are r²SCAN+rVV10's. The slab is periodic in its plane, so two bonded atoms may be printed a cell apart.", "the path's start": "O69 2.86 1.21 13.35; O74 3.16 -1.30 13.96; O77 5.22 1.53 14.28; Hf82 1.59 -2.39 14.85; Hf84 6.69 -2.39 14.82; Hf85 3.97 0.25 15.07; Hf87 9.05 0.25 15.04; O92 5.56 -0.99 15.65; O93 2.75 1.57 15.93; C97 3.45 -1.52 18.18; F98 3.03 -1.09 16.92; F99 3.96 -0.46 18.77; F100 4.38 -2.42 18.01; I101 1.75 -2.29 19.22", "the saddle": "O69 2.69 1.30 13.38; O74 3.20 -1.21 14.07; O77 5.05 1.57 14.39; Hf82 1.63 -2.37 14.85; Hf84 7.13 -2.65 14.73; Hf85 3.55 0.53 15.12; Hf87 8.88 0.14 15.13; O92 7.53 -1.17 16.03; O93 2.51 1.85 16.02; C97 5.84 -1.02 17.14; F98 5.56 -0.09 16.21; F99 6.45 -0.65 18.18; F100 5.68 -2.30 16.90; I101 3.33 -0.81 17.86", "the path's end": "O69 2.74 1.28 13.41; O74 3.16 -1.20 14.02; O77 5.13 1.51 14.37; Hf82 1.60 -2.34 14.94; Hf84 7.05 -2.70 14.68; Hf85 3.65 0.47 15.19; Hf87 8.92 0.24 15.03; O92 7.25 -1.01 16.00; O93 2.63 1.86 15.99; C97 6.57 -0.72 17.08; F98 5.53 0.20 16.73; F99 7.25 -0.11 18.02; F100 5.96 -1.78 17.59; I101 2.78 -1.16 17.46"}, "run_times": ["search for the step's paths with the learned potential PET-MAD and D3(BJ) (101 atoms): 1,906 s on 16 vCPUs (AMD EPYC).", "starts for a second search with the learned potential PET-MAD and D3(BJ) (101 atoms): 559 s on 8 vCPUs (AMD EPYC).", "searches for saddles and their ends with a learned potential, and not DFT (101 atoms): 204 s on one shared H100.", "single points on a second search's paths with the learned potential PET-MAD and D3(BJ) (101 atoms): 139 s on 4 vCPUs (AMD EPYC).", "r²SCAN+rVV10 relaxation in our DFT code, with the learned potential PET-MAD choosing the steps, 9 runs (96 to 101 atoms): 41 to 114 s each on 16 vCPUs (AMD EPYC, AMD EPYC 9755).", "r²SCAN+rVV10 single point in our DFT code, with a search for lower electronic states, 16 runs (96 to 101 atoms): 84 to 387 s each on 16 vCPUs (AMD EPYC, AMD EPYC 9755, Intel Xeon, Intel Xeon 6975P-C).", "r²SCAN+rVV10 relaxation of a molecule in our DFT code, with the learned potential PET-MAD choosing the steps (5 atoms): 33 s on 8 vCPUs (Intel Xeon).", "r²SCAN+rVV10 single point of a molecule in our DFT code, with a search for lower electronic states (5 atoms): 36 s on 8 vCPUs (Intel Xeon).", "r²SCAN+rVV10 search for saddles and their ends in our DFT code, with the learned potential PET-MAD choosing the steps (101 atoms): 1,056 s on 16 vCPUs (AMD EPYC).", "rev-vdW-DF2 single point in our DFT code, with a search for lower electronic states, 2 runs (96 to 101 atoms): 67 to 93 s each on 16 vCPUs (AMD EPYC 9755, Intel Xeon).", "RPBE single point in our DFT code, with a search for lower electronic states, 2 runs (96 to 101 atoms): 38 to 73 s each on 16 vCPUs (AMD EPYC, AMD EPYC 9755).", "HSE06-D3(BJ) single point in our DFT code, with a search for lower electronic states (101 atoms): 20 s on one H100.", "ωB97M-V single point in our DFT code, with a search for lower electronic states (101 atoms): 42 s on one H100.", "rev-vdW-DF2 single point of a molecule in our DFT code, with a search for lower electronic states (5 atoms): 27 s on 8 vCPUs (AMD EPYC).", "RPBE single point of a molecule in our DFT code, with a search for lower electronic states (5 atoms): 19 s on 8 vCPUs (AMD EPYC).", "HSE06-D3(BJ) single point of a molecule in our DFT code, with a search for lower electronic states (5 atoms): 36 s on 8 vCPUs (AMD EPYC).", "ωB97M-V single point of a molecule in our DFT code, with a search for lower electronic states (5 atoms): 77 s on 8 vCPUs (AMD EPYC).", "HSE06-D3(BJ) single point in our DFT code, with a search for lower electronic states (96 atoms): 16 s on one H200.", "ωB97M-V single point in our DFT code, with a search for lower electronic states (96 atoms): 40 s on one H200.", "rev-vdW-DF2 single points on 3 structures in our DFT code, with a search for lower electronic states, 2 runs (101 atoms): 324 to 454 s each on 16 vCPUs (AMD EPYC 9755, Intel Xeon).", "RPBE single points on 3 structures in our DFT code, with a search for lower electronic states, 2 runs (101 atoms): 110 to 236 s each on 16 vCPUs (AMD EPYC, AMD EPYC 9755).", "HSE06-D3(BJ) single points on 3 structures in our DFT code, with a search for lower electronic states (101 atoms): 61 s on one H200.", "ωB97M-V single points on 3 structures in our DFT code, with a search for lower electronic states (101 atoms): 128 s on one H200.", "r²SCAN+rVV10 force constants by finite differences in our DFT code, 8 runs (96 to 101 atoms): 516 to 1,696 s each on 16 vCPUs (AMD EPYC, AMD EPYC 9755, Intel Xeon, Intel Xeon 6975P-C).", "r²SCAN+rVV10 force constants by finite differences in our DFT code (5 atoms): 164 s on 8 vCPUs (AMD EPYC).", "r²SCAN+rVV10 search for a saddle and its ends in our DFT code, with the learned potential PET-MAD choosing the steps (101 atoms): 816 s on 16 vCPUs (AMD EPYC 9755).", "r²SCAN+rVV10 chain of points between two minima in our DFT code, with the learned potential PET-MAD choosing the steps (101 atoms): 1,147 s on 16 vCPUs (AMD EPYC 9755).", "HSE06-D3(BJ) single points on 3 structures in our DFT code, with a search for lower electronic states (101 atoms): 58 s on one H100.", "ωB97M-V single points on 3 structures in our DFT code, with a search for lower electronic states (101 atoms): 126 s on one H100."]}